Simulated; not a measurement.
{"material": "amorphous Ta₀.₈Zr₀.₂O₂.₄ on Ga₂AsP", "family": "amorphous insulators on silicon, germanium and other cubic channels", "design": {"channel": "Ga2AsP", "host": "Ta", "guest": "Zr", "share": 0.2, "nitrogen": 0}, "what": "one cell of amorphous Ta₀.₈Zr₀.₂O₂.₄", "formula": "Ta24Zr6O72", "method": "Quenched from the melt with the learned potential PET-MAD, which also gave the vibrations, and relaxed with its cell in r²SCAN (our DFT code). The gap with vibrations is from one snapshot, so its difference from the gap at rest is noisy. A gap is at Γ. It passes over one filled level for every 20 anions, and up to as many empty ones that are spread over fewer than ten atoms. The optical permittivity is from r²SCAN in VASP.", "check_against_measurements": {"summary": "This method failed its check, against internal photoemission from one group on 12 channels and photoemission from seven groups on silicon. Between channels, a change in the insulator's conduction edge over the channel's valence edge was 0.68 eV off (root mean square), where 0.5 was allowed and predicting no change gives 0.70. A change of insulator was 0.69 eV off for electrons, against 0.64, and 0.87 for holes, against 0.92. Without silica, both were about twice as far off as predicting no change. Against internal photoemission, the conduction edges of insulators other than silica lay 0.5 eV too low on silicon, on average, and 0.5 eV too high on germanium. Barriers for holes were 0.7 eV too high on average, and Al₂O₃'s and HfO₂'s on silicon 0.9 to 2.3 eV too high. Nine of the alloy channels weren't compared, SiGe among them. The channel's gap, which the barrier for electrons subtracts, is unchecked, as are the density, the permittivity and the bonds.", "properties": {}}, "caveats": ["By our own rule, a cell is partly crystallised if its cations' strongest Bragg peak is over half a perfect crystal's. Glassy ones have 0.15 to 0.4 of it, and some lie between.", "The hybrid's gaps of these glasses can miss those of real films by about 2 eV either way. Silica's is 9.9 eV against a measured 8.9 (Afanas'ev and Stesmans, 2000)."], "quench_ps": 13.8, "partly_crystallised": false, "density_g_cm3": 6.18, "optical_permittivity_zz": 3.776, "gap_ev": {"r2scan": 4.095, "hse06": 5.153, "dielectric_dependent_pbe0": 6.058, "dielectric_dependent_pbe0_with_vibrations": 5.746}, "cations": {"Ta": {"anions_around": 5.542, "median_bond_angstrom": 1.95}, "Zr": {"anions_around": 6.0, "median_bond_angstrom": 2.083}}, "largest_force_left_ev_angstrom": 0.036, "structure_from_learned_potential": {"lattice_angstrom": [[11.713, 0.0, 0.0], [0.0, 11.713, 0.0], [0.0, 0.0, 11.713]], "sites_fractional": [["Ta", 0.8949, 0.1183, 0.0968], ["Ta", 0.3524, 0.3882, 0.4399], ["O", 0.4769, 0.5136, 0.7684], ["O", 0.9563, 0.5078, 0.0622], ["Zr", 0.4834, 0.8818, 0.9498], ["O", 0.3768, 0.7243, 0.7096], ["O", 0.8139, 0.7436, 0.476], ["Ta", 0.7716, 0.9143, 0.796], ["O", 0.7582, 0.4679, 0.616], ["O", 0.68, 0.4471, 0.3699], ["Ta", 0.2519, 0.7501, 0.1079], ["O", 0.6693, 0.2072, 0.2813], ["O", 0.8861, 0.1884, 0.948], ["O", 0.6448, 0.6061, 0.5193], ["Zr", 0.5014, 0.653, 0.6247], ["Ta", 0.9569, 0.1725, 0.8043], ["O", 0.5115, 0.3033, 0.4405], ["O", 0.6197, 0.9192, 0.8382], ["O", 0.8915, 0.2155, 0.2174], ["O", 0.7219, 0.6669, 0.1372], ["Ta", 0.6228, 0.4289, 0.5163], ["O", 0.9131, 0.2495, 0.6704], ["O", 0.644, 0.6462, 0.7294], ["O", 0.6556, 0.0197, 0.4805], ["O", 0.9207, 0.3757, 0.4203], ["O", 0.0254, 0.6295, 0.3933], ["O", 0.0727, 0.0636, 0.8125], ["O", 0.1653, 0.5309, 0.927], ["Ta", 0.3804, 0.2169, 0.0122], ["O", 0.5404, 0.8118, 0.5558], ["Zr", 0.9144, 0.3956, 0.5837], ["Ta", 0.2387, 0.0327, 0.8107], ["O", 0.3214, 0.1512, 0.1573], ["Ta", 0.0293, 0.6195, 0.9477], ["Zr", 0.1211, 0.5929, 0.5407], ["O", 0.5195, 0.5967, 0.211], ["O", 0.2318, 0.7811, 0.2658], ["O", 0.2755, 0.1286, 0.6937], ["O", 0.3801, 0.4101, 0.2877], ["Zr", 0.4138, 0.4764, 0.1327], ["Ta", 0.5724, 0.7399, 0.1816], ["O", 0.0366, 0.8732, 0.4079], ["O", 0.8084, 0.7885, 0.7003], ["O", 0.1991, 0.748, 0.5062], ["Ta", 0.5851, 0.5733, 0.8815], ["O", 0.4627, 0.5, 0.5269], ["O", 0.1779, 0.6089, 0.7059], ["O", 0.237, 0.9171, 0.0646], ["O", 0.5186, 0.2511, 0.1051], ["O", 0.3777, 0.8887, 0.4041], ["Ta", 0.2118, 0.8719, 0.4027], ["O", 0.7335, 0.5171, 0.9217], ["Ta", 0.8026, 0.5378, 0.0666], ["Ta", 0.6061, 0.1669, 0.426], ["O", 0.08, 0.7433, 0.8571], ["O", 0.446, 0.2478, 0.8583], ["Ta", 0.1988, 0.0513, 0.1391], ["O", 0.0596, 0.1118, 0.0878], ["O", 0.1054, 0.7065, 0.0777], ["Ta", 0.5328, 0.9131, 0.4351], ["O", 0.0803, 0.4295, 0.6262], ["O", 0.3596, 0.2975, 0.5981], ["O", 0.3078, 0.5998, 0.1181], ["O", 0.7255, 0.1022, 0.0858], ["O", 0.5725, 0.3414, 0.6579], ["O", 0.2203, 0.0128, 0.5019], ["O", 0.237, 0.4941, 0.4658], ["Ta", 0.1243, 0.4434, 0.7908], ["O", 0.931, 0.5894, 0.5951], ["Ta", 0.5837, 0.1113, 0.1512], ["O", 0.8912, 0.7649, 0.2247], ["O", 0.2689, 0.2439, 0.4166], ["O", 0.0625, 0.2996, 0.8323], ["O", 0.3812, 0.9628, 0.8454], ["O", 0.7662, 0.4205, 0.1631], ["O", 0.9775, 0.5269, 0.8233], ["O", 0.8762, 0.6947, 0.9955], ["O", 0.5581, 0.7136, 0.9457], ["O", 0.8374, 0.0523, 0.7561], ["O", 0.4398, 0.8074, 0.1174], ["Ta", 0.3099, 0.1389, 0.531], ["Ta", 0.7807, 0.6496, 0.6089], ["Ta", 0.8192, 0.8226, 0.0848], ["O", 0.1772, 0.9976, 0.2825], ["O", 0.32, 0.3551, 0.0378], ["O", 0.5388, 0.0453, 0.2953], ["O", 0.493, 0.037, 0.0381], ["O", 0.3119, 0.7552, 0.9344], ["O", 0.8409, 0.8963, 0.9343], ["O", 0.2788, 0.401, 0.7732], ["Ta", 0.2344, 0.7423, 0.7921], ["Ta", 0.9384, 0.7564, 0.3746], ["O", 0.891, 0.9606, 0.1379], ["O", 0.6633, 0.8656, 0.0938], ["Ta", 0.432, 0.3521, 0.7375], ["O", 0.5941, 0.81, 0.3237], ["Zr", 0.7967, 0.3332, 0.3121], ["O", 0.7203, 0.2652, 0.4865], ["O", 0.2558, 0.1223, 0.9504], ["O", 0.4566, 0.0851, 0.4986], ["O", 0.5195, 0.4838, 0.9941], ["O", 0.2022, 0.8892, 0.7392]]}, "structure_after_r2scan": {"lattice_angstrom": [[11.969, -0.043, 0.058], [-0.043, 11.309, -0.074], [0.058, -0.074, 11.995]], "sites_fractional": [["Ta", 0.9014, 0.1422, 0.0906], ["Ta", 0.3539, 0.3903, 0.4409], ["O", 0.4832, 0.5029, 0.7788], ["O", 0.9542, 0.4917, 0.037], ["Zr", 0.4726, 0.8794, 0.9407], ["O", 0.3706, 0.7048, 0.7251], ["O", 0.8107, 0.7498, 0.4927], ["Ta", 0.7618, 0.9114, 0.8055], ["O", 0.7535, 0.4596, 0.6176], ["O", 0.6718, 0.4511, 0.3745], ["Ta", 0.2658, 0.7399, 0.1084], ["O", 0.6764, 0.2043, 0.2774], ["O", 0.8992, 0.207, 0.9441], ["O", 0.6419, 0.6057, 0.5313], ["Zr", 0.4995, 0.6501, 0.6357], ["Ta", 0.9626, 0.1727, 0.8023], ["O", 0.5105, 0.3006, 0.4371], ["O", 0.6108, 0.9191, 0.8353], ["O", 0.8954, 0.246, 0.2056], ["O", 0.7131, 0.6896, 0.1128], ["Ta", 0.62, 0.424, 0.5186], ["O", 0.9154, 0.2409, 0.6689], ["O", 0.6409, 0.645, 0.735], ["O", 0.6457, 0.0123, 0.4763], ["O", 0.9119, 0.3744, 0.4214], ["O", 0.0082, 0.6286, 0.3929], ["O", 0.0738, 0.0592, 0.8097], ["O", 0.1868, 0.5647, 0.8918], ["Ta", 0.3912, 0.2016, 0.0106], ["O", 0.5173, 0.8096, 0.5595], ["Zr", 0.9078, 0.389, 0.5811], ["Ta", 0.2374, 0.0284, 0.809], ["O", 0.3226, 0.1436, 0.1516], ["Ta", 0.0394, 0.623, 0.9529], ["Zr", 0.114, 0.5931, 0.5272], ["O", 0.5328, 0.5948, 0.2061], ["O", 0.235, 0.7759, 0.2598], ["O", 0.2759, 0.122, 0.6906], ["O", 0.3868, 0.4165, 0.2935], ["Zr", 0.4335, 0.4607, 0.1367], ["Ta", 0.5715, 0.7471, 0.1814], ["O", 0.0319, 0.8773, 0.4055], ["O", 0.8072, 0.7852, 0.7115], ["O", 0.1904, 0.7472, 0.4913], ["Ta", 0.5904, 0.5683, 0.8867], ["O", 0.4611, 0.4995, 0.5328], ["O", 0.1644, 0.6158, 0.6885], ["O", 0.226, 0.9081, 0.068], ["O", 0.5222, 0.2423, 0.1099], ["O", 0.3689, 0.8881, 0.3968], ["Ta", 0.2058, 0.875, 0.3916], ["O", 0.742, 0.5282, 0.9219], ["Ta", 0.8134, 0.5499, 0.0614], ["Ta", 0.6024, 0.1615, 0.4166], ["O", 0.0731, 0.7559, 0.8696], ["O", 0.4432, 0.2393, 0.8552], ["Ta", 0.1946, 0.0522, 0.1342], ["O", 0.0617, 0.1246, 0.0876], ["O", 0.1269, 0.6733, 0.0812], ["Ta", 0.519, 0.9071, 0.4372], ["O", 0.0753, 0.4232, 0.6162], ["O", 0.3586, 0.2962, 0.5938], ["O", 0.3328, 0.5906, 0.1134], ["O", 0.7357, 0.1218, 0.079], ["O", 0.5645, 0.3311, 0.6528], ["O", 0.2132, 0.0117, 0.4975], ["O", 0.2357, 0.4941, 0.4637], ["Ta", 0.1269, 0.449, 0.769], ["O", 0.9239, 0.5835, 0.5989], ["Ta", 0.5975, 0.0988, 0.1475], ["O", 0.8648, 0.7784, 0.2448], ["O", 0.2739, 0.2413, 0.4159], ["O", 0.0722, 0.3, 0.8171], ["O", 0.3832, 0.9678, 0.8385], ["O", 0.7749, 0.4542, 0.1781], ["O", 0.9928, 0.5258, 0.826], ["O", 0.9025, 0.7023, 0.0335], ["O", 0.5552, 0.7137, 0.9453], ["O", 0.8362, 0.0508, 0.7759], ["O", 0.4421, 0.8106, 0.1159], ["Ta", 0.3097, 0.1358, 0.5303], ["Ta", 0.7771, 0.6469, 0.6164], ["Ta", 0.8146, 0.8403, 0.1011], ["O", 0.1708, 0.0, 0.2764], ["O", 0.3373, 0.3483, 0.0377], ["O", 0.539, 0.0464, 0.2914], ["O", 0.4971, 0.0377, 0.031], ["O", 0.3177, 0.759, 0.9386], ["O", 0.8146, 0.8799, 0.9444], ["O", 0.2808, 0.4036, 0.7629], ["Ta", 0.2311, 0.7208, 0.8051], ["Ta", 0.926, 0.7629, 0.3844], ["O", 0.8963, 0.9779, 0.136], ["O", 0.6653, 0.9035, 0.1317], ["Ta", 0.4296, 0.3446, 0.7367], ["O", 0.5831, 0.8021, 0.3294], ["Zr", 0.7912, 0.3435, 0.3113], ["O", 0.7142, 0.2625, 0.4823], ["O", 0.2574, 0.1155, 0.9511], ["O", 0.4519, 0.0786, 0.494], ["O", 0.5377, 0.473, 0.999], ["O", 0.207, 0.876, 0.7504]]}, "run_times": ["r²SCAN and HSE06 on the channel's crystal in our DFT code (8 atoms): 49 s on 16 vCPUs (AMD EPYC).", "melt, quench and vibrations of the glass with PET-MAD, 6 runs (102 atoms): 1,715 to 2,335 s each on 4 vCPUs (AMD EPYC).", "r²SCAN relaxation of the glass in our DFT code, 6 runs (102 atoms): 155 to 706 s each on 16 vCPUs (AMD EPYC, Intel Xeon).", "levels of the glass in our DFT code, once with HSE06 and twice with dielectric-dependent PBE0, 6 runs (102 atoms): 249 to 494 s each on 16 vCPUs (AMD EPYC, Intel Xeon).", "melt and quench of the insulator on the channel with PET-MAD, 10 runs (219 atoms): 497 to 1,526 s each on 16 vCPUs (AMD EPYC, Intel Xeon).", "r²SCAN relaxation of the stack in our DFT code, 10 runs (219 atoms): 157 to 422 s each on 16 vCPUs (AMD EPYC, Intel Xeon)."]}